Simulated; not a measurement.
{"formula": "NiPo", "space_group": "P6_3/mmc", "property": "optical response and colour of a metal", "method": {"name": "r²SCAN", "program": "dft", "known_error": "In our tests on 21 metals, its reflectance near 633 nm missed the measured one by 4 percentage points in the median, but by 19 to 28 in copper, TiN and AuAl₂, and in an earlier test by 38 in VN."}, "notes": ["The spectrum is that of independent particles, without local fields or spin–orbit coupling. The free electrons' damping isn't calculated, but taken as 0.1 eV. The transitions between bands are smeared by 0.1 eV, and their lifetimes, which would smooth peaks and dips, are left out.", "A reflectance is a flat surface's at normal incidence, and the colour is that of its mirror reflection in daylight. They and ε are means over polarisations. The film is free-standing and has that mean ε, and the sunlight is AM1.5G. The sphere is far smaller than the wavelength, and a value for a range is a mean over photon energy. The dip is the lowest clear local minimum from 390 to 750 nm, and its place is only rough.", "The lowest plasmon is taken as the first energy at which ε₁ rises through zero with an ε₂ under 2, or under 5 if that zero is sharp. The strongest peak of energy loss can lie far higher. Over 8 eV ε₁ often grazes zero, so the plasmon can be many eV wide, and another zero could have counted. Its energy hasn't been tested against measurement.", "The remaining notes are on the crystal's structure and ground state.", "Nearly all the compounds of Po from which the hull is built are copies of like elements' compounds, so a missing competing phase is likelier than usual."], "caution": "The crystal's structure or ground state is in some doubt; see the notes after the results.", "structure": {"cell": {"a": 4.171, "c": 5.358}, "sites": [["Ni", "2a", 0, 0, 0], ["Po", "2c", "1/3", "2/3", 0.25]], "relaxed_in": "r²SCAN", "starting_structure": "a calculated one from the Materials Cloud three-dimensional crystals database, as copied in the data set Massive Atomic Diversity"}, "values": {"unscreened_plasma_energy_of_free_electrons_eV": 6.17, "least_unscreened_plasma_energy_over_polarisations_eV": 5.94, "polarisation_of_plasmon_and_onset": "along c", "lowest_plasmon_eV": 18.85, "interband_onset_eV": null, "reflectance_percent": {"450 nm": 42, "550 nm": 66, "633 nm": 68, "650 nm": 68}, "permittivity_at_633_nm": {"ε1": -11, "ε2": 17}, "dip_in_reflectance": {"wavelength_nm": 440, "reflectance_percent": 42}, "interband_ε2": {"0.5 eV": 79, "0.75 eV": 39, "1 eV": 23, "1.25 eV": 21, "1.5 eV": 21, "2 eV": 16, "3 eV": 12, "5 eV": 5.7}, "plasmonic_quality_−ε1/ε2_at_633_nm": 0.64, "colour_CIELAB": {"L*": 84, "a*": -1, "b*": 20, "C*": 20}, "sunlight_absorbed_by_an_opaque_piece_percent": 31, "daylight_through_a_10_nm_film_percent": 33, "width_of_hyperbolic_range_eV": 0.0, "absorption_of_a_small_sphere_in_water_um2_per_um3": {"400 to 700 nm": 21, "700 to 1350 nm": 4.1}, "mean_interband_ε2_from_800_to_2500_nm": 32}, "ground_state": {"method": "r²SCAN", "program": "dft", "energy_above_hull_meV_per_atom": 102, "magnetic_order": "none"}, "notes_on_the_results": {"notes": ["The free electrons' plasma energy is 6.17 eV (5.9 across c and 6.6 along c). The plasmon is given for light polarised along c, where the crystal conducts best. That polarisation's ε₁ first rises through zero at 2.51 eV, but with an ε₂ of 5.1 that is too damped to count as a plasmon. The lowest zero that is sharp, or has little loss, is the plasmon at 18.85 eV. By axis, the lowest plasmons are: 5.88 eV across c and none under 8 eV (a zero at 2.51 eV is too damped) along c.", "Up to 8 eV, the mean ε₂ of the transitions between bands has local peaks of 13 at 3.2 eV and 6.6 at 6.3 eV. For light polarised along c, the ε₂ of the transitions between bands is already over 1 at 0.3 eV, the lowest energy that is looked at, so no onset is given. A clear window, in which it stays under 1 just above the plasmon, is looked for only where the plasmon lies under 5 eV.", "At 633 nm, depending on the polarisation, it reflects 66% across c and 71% along c, a contrast of 5 points.", "Between 0.5 and 5 eV, a small sphere of it in water absorbs with its most prominent peak at 2.44 eV, where its cross-section for each volume is 32 μm² per μm³ and ε is −1.5 + 5.0i for the polarisation that absorbs most. By 5 eV that cross-section has risen further, to 92. The sphere's plasmon needs ε₁ near −3.5 and a small ε₂.", "From 2.51 eV to 3.22 eV, ε₁ is negative for one polarisation and positive for another, and that is the widest of several such stretches. But to count as hyperbolic it has to be larger in size than ε₂ in both, and no such range is 0.05 eV wide. Within that stretch it comes nearest at 2.62 eV, where ε is −3.1 + 9.9i across c and 2.1 + 6.2i along c.", "The remaining notes are on the crystal's structure and ground state.", "One compound that might be among its lowest competing phases, Ni₂₃Po₄₂ (structure by analogy, space group P-1, with 65 atoms in its primitive cell), went uncalculated, so the energy above the hull may be too low.", "Another structure of this formula, one built by analogy with a form of NiTe, in space group R-3m, lies 10 meV per atom below the crystal."]}, "run_times": {"this_property": ["r²SCAN single point with independent-particle optics (4 atoms, 968 k-points, 34 empty bands): 23 min on 4 vCPUs (AMD EPYC)."]}}